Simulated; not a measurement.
{"formula": "Sc2Pt3In", "space_group": "P-3m1", "property": "relaxed structure and formation energy", "method": {"name": "r²SCAN", "program": "our DFT code", "known_error": "On alloys and other crystals with few anions or none in our tests, it missed measured formation enthalpies by 0.05 eV per atom and volumes by 1.5% on average. Its competing phases and elements may have used any of our builds. Put on one zero, their energies agreed within 0.13 meV per atom in nine of ten, but about one magnetic run in fifty ended in another state."}, "notes": ["A learned potential took the relaxation's first steps, and DFT finished it. No distortion of lower symmetry was looked for, except any that an order of spins or orbitals brings, so the crystal may be unstable against one.", "The values with spin–orbit coupling rest on a further run, with no atom moved. All the others leave it out. In our tests on six compounds, our DFT code and VASP differed by 0.01 eV per atom on average in the coupling's effect on the formation energy.", "The hull is built from a list of measured and predicted phases of these elements, in the same method. Most of those were relaxed by a learned potential and then loosely by DFT, which in a few left the potential's cell as it was.", "In our tests the cohesive energies of 22 transition metals missed by 0.4 eV per atom on average, and a compound carries its elements' errors in proportion.", "The states at the Fermi level are averaged over about 0.1 eV.", "A label such as Sc1 counts that element's sites, in the structure's order.", "The formation energy is relative to hcp Sc (ferromagnetic in r²SCAN, unlike the real metal; the moments lower that metal by about 40 meV per Sc atom), fcc Pt and tetragonal In."], "values": {"formation_energy_eV_per_atom": -1.119, "energy_above_hull_meV_per_atom": 8, "cohesive_energy_eV_per_atom": 5.7, "band_gap_eV": 0.0, "states_at_fermi_level_per_eV_per_atom": 0.46, "unenhanced_sommerfeld_coefficient_mJ_per_K2_per_mol_of_atoms": 1.08, "density_g_per_cm3": 12.41, "volume_Å3_per_atom": 17.62, "magnetic_order": "none", "formation_energy_with_spin_orbit_eV_per_atom": -1.083, "band_gap_with_spin_orbit_eV": 0.0, "states_at_fermi_level_with_spin_orbit_per_eV_per_atom": 0.47, "dimensions_of_bonding": 3, "is_polar": false, "nearest_neighbours_Å": {"Sc–Pt": 2.78, "Pt–In": 2.8}, "neighbours": {"Sc1": "8 Pt (2 at 2.78 and 6 at 2.80 Å) and 6 Sc at 3.32 Å", "Sc2": "8 Pt (6 at 2.81 and 2 at 2.92 Å) and 6 In at 3.29 Å", "Sc3": "8 Pt at 2.79 to 2.90 Å, 3 In at 3.23 Å and 3 Sc at 3.32 Å", "Pt1": "5 Sc (1 at 2.78, 3 at 2.79 and 1 at 2.92 Å), 3 In at 2.85 Å and 6 Pt (3 at 3.30 and 3 at 3.36 Å)", "Pt2": "4 In (1 at 2.80 and 3 at 2.87 Å), 4 Sc (3 at 2.81 and 1 at 2.85 Å) and 6 Pt (3 at 3.20 and 3 at 3.36 Å)", "Pt3": "7 Sc (4 at 2.80 and 3 at 2.90 Å), 1 In at 2.93 Å and 6 Pt (3 at 3.15 and 3 at 3.30 Å)", "In": "8 Pt at 2.80 to 2.93 Å and 6 Sc (3 at 3.23 and 3 at 3.29 Å)"}, "lowest_mixture_of_other_formulas": [{"formula": "Sc3Pt4In", "space_group": "R-3m", "share_of_atoms": 0.667, "formation_energy_eV_per_atom": -1.175, "structure_is_by_analogy": true}, {"formula": "ScPt2In", "space_group": "Pmma", "share_of_atoms": 0.333, "formation_energy_eV_per_atom": -1.022, "structure_is_from": "our own calculations"}], "energy_above_that_mixture_meV_per_atom": 5}, "structure": {"cell": {"a": 4.629, "c": 11.391}, "sites": [["Sc", "1a", 0, 0, 0], ["Sc", "1b", 0, 0, 0.5], ["Sc", "2d", "1/3", "2/3", 0.1724], ["Pt", "2c", 0, 0, 0.2439], ["Pt", "2d", "1/3", "2/3", 0.4229], ["Pt", "2d", "1/3", "2/3", 0.9265], ["In", "2d", "1/3", "2/3", 0.6691]], "relaxed_in": "r²SCAN", "before_relaxation": {"source": "a calculated one from the Alexandria database", "space_group": "P-3m1", "cell": {"a": 4.66, "c": 11.453}, "sites": [["Sc", "1a", 0, 0, 0], ["Sc", "1b", 0, 0, 0.5], ["Sc", "2d", "1/3", "2/3", 0.1725], ["Pt", "2c", 0, 0, 0.2429], ["Pt", "2d", "1/3", "2/3", 0.423], ["Pt", "2d", "1/3", "2/3", 0.9276], ["In", "2d", "1/3", "2/3", 0.6693]]}}, "notes_on_the_results": {"notes": ["The crystal lies 8 meV per atom above another structure of this formula, one from our own calculations in space group P-3m1 too but with its atoms arranged differently. That structure has a formation energy of −1.127 eV per atom and 17.7 Å³ per atom, and is listed with 6 atoms in its primitive cell. On its own mesh of k-points, that structure's gap is zero in r²SCAN.", "The relaxed crystal is itself among the listed phases, one from Alexandria.", "No lower state came from starting with parallel spins."]}, "run_times": {"relaxation_and_ground_state": ["The learned potential PET-MAD, first guess at the structure, which DFT may not use (12 atoms): 17 s on 4 vCPUs (AMD EPYC).", "Our DFT code, r²SCAN single point, 5 runs (12 atoms): from 8 s (144 k-points, light settings) to 19 s (540 k-points) on 4 vCPUs (AMD EPYC), summing to 67 s.", "Our DFT code, r²SCAN relaxation (12 atoms, 243 k-points, 5 steps): 11 s on 16 vCPUs (AMD EPYC).", "Our DFT code, r²SCAN single point with band energies (12 atoms, 243 k-points, bands at 139 k-points): 12 s on 16 vCPUs (AMD EPYC).", "Our DFT code, r²SCAN single point with density of states (12 atoms, 144 k-points, 1,152-point k-mesh for the density of states): 11 s on 16 vCPUs (AMD EPYC).", "Our DFT code, r²SCAN+SOC single point with density of states (12 atoms, 144 k-points, 1,152-point k-mesh for the density of states): 32 s on 16 vCPUs (AMD EPYC).", "Together these used 23 vCPU-minutes."]}}